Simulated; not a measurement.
{"material": "amorphous SiO₂/largely crystalline HfO₂ with an oxide layer of 75% La and 25% Ac", "family": "dipole layers between amorphous silica and largely crystalline hafnia", "design": {"dopant": "Ac", "codopant": "La", "share": 75}, "added_cations_1e14_per_cm2": {"Ac": 1.81, "La": 5.44}, "method": "Learned potentials made this structure. NEP89 quenched the two films, and PET-MAD relaxed them, and then, with every mass set to 25 u, melted the middle of the stack at 5000 K, held it at 3200 K for 4.5 ps, cooled it to 1400 K in 9 ps and then to 100 K, and relaxed it. r²SCAN at 500 eV (PAW, Γ point, dipole correction) then relaxed it for up to 12 steps, towards 0.12 eV/Å. Atoms tagged 0 stayed where the potentials put them, and those tagged 2 moved as one body. The undoped stacks' and crystalline oxides' values were calculated beforehand in the DFT code, with the same PAW files. A threshold shift is the vacuum step of a blank, which is the same stack with a layer of HfO₂, less this stack's.", "check_against_measurements": "This method missed its check: for six elements, differences between mean shifts were 0.32 V off, where 0.25 was allowed and predicting no change gives 0.44. That supports a large change's direction, and not its size. The other quantities are unchecked. No measured shift was compared for Ac.", "limits": "There is no silicon channel, gate metal or fixed charge, and the layer was put at the interface by hand. The potentials have no explicit long-range electrostatics. PET-MAD's energies favour large dipoles more than r²SCAN's do, so it probably exaggerates differences between layers. The slab's free faces can set its gap. The melt's height is fixed by an assumed volume for each oxide, which the added thickness mostly repeats.", "note": "This is one small glass. Its step scatters from glass to glass by 0.6 to 1.2 V, depending on the layer, so only the mean of many is a prediction. A state's shares are as the DFT code divides it among the atoms, and another division would give other shares.", "zero_of_the_shifts": "The blank only adds HfO₂ to HfO₂, which should shift nothing, yet its vacuum step lies 0.26 ± 0.05 V from that of the stack with no layer, for an unknown cause. So the zero of these shifts is unsure by about that much, and those from the blank were mostly more negative than the measured ones.", "threshold_shift_of_all_cells_V": {"mean": -0.598, "standard_error": 0.068, "cells": 128, "mean_from_the_stack_with_no_layer": -0.333}, "r2SCAN": {"vacuum_step_hafnia_less_silica_eV": -0.013, "slab_gap_eV": 3.621, "highest_filled_state_shares": {"Si": 0.03, "O": 0.95, "Hf": 0.01, "La": 0.01, "Ac": 0.0}, "lowest_empty_state_shares": {"Si": 0.0, "O": 0.06, "Hf": 0.0, "La": 0.93, "Ac": 0.0}, "threshold_shift_V": -1.495, "largest_force_left_eV_per_angstrom": 0.288, "dopants": {"Ac": {"effective_coordination_number": 6.21, "oxygen_bond_angstrom": 2.571, "share_of_its_oxygens_on_Si": 0.38, "share_of_its_oxygens_on_Hf": 0.62}, "La": {"effective_coordination_number": 4.87, "oxygen_bond_angstrom": 2.411, "share_of_its_oxygens_on_Si": 0.78, "share_of_its_oxygens_on_Hf": 0.37}}, "Si_O_Si_bridges": 37, "oxygens_on_one_Si": 22, "O_O_bonds": 0}, "structure_from_the_learned_potentials": {"cell_angstrom": [10.5, 10.5, 30.0], "elements": "Si O O O O O O Si O Si O O Si O Si Si O O O O O O O Si O Si Si Si O Si O O Si O Si O O O Si Si O O O O O O Si Si O O O O O O Si Si O O O O O Si Si O O O O Si O Si O Si O Hf Hf O Hf Hf Hf O O Hf Hf O O Hf Hf O Hf O O O O O O O Hf O Hf Hf O O O Hf O O O O O O Hf O O Hf O O O Hf O O O Hf O O O Hf O Hf O O O O O O O Hf Hf O Hf Hf O O O O O O O O La O O Ac La La O O O La O La La O Ac O", "tags": "00010101010100010110011010101001110000010110100111100011001011001011111012222121222122121121212221111221221122111111122222211221112121211221211111111111111111111111", "positions_angstrom": [[4.192, 7.309, 6.457], [10.113, 2.678, 7.133], [5.676, 0.878, 5.335], [3.848, 7.069, 12.285], [7.445, 2.252, 6.841], [3.984, 8.361, 17.244], [2.158, 2.069, 6.612], [5.454, 7.982, 16.576], [2.629, 6.923, 6.23], [2.716, 3.125, 12.671], [1.363, 6.406, 8.558], [10.113, 7.051, 19.152], [7.486, 5.762, 8.792], [6.693, 7.176, 8.679], [5.198, 10.013, 6.154], [8.926, 0.2, 9.927], [8.448, 8.192, 6.591], [7.5, 5.067, 10.242], [2.322, 8.207, 10.432], [10.499, 6.681, 6.19], [5.989, 3.708, 5.468], [4.229, 3.029, 9.937], [1.332, 3.735, 13.294], [3.377, 1.341, 7.408], [6.772, 3.433, 12.474], [1.363, 6.176, 6.93], [0.075, 3.011, 14.124], [5.959, 2.256, 6.218], [6.882, 10.074, 13.459], [1.162, 3.162, 7.294], [6.44, 9.789, 7.176], [9.205, 6.571, 13.301], [1.362, 6.906, 10.12], [10.42, 0.136, 10.422], [8.837, 1.728, 7.438], [5.156, 6.067, 6.098], [8.263, 9.516, 8.994], [6.666, 4.734, 7.838], [5.213, 7.354, 9.295], [0.972, 7.049, 18.175], [4.788, 8.552, 5.551], [7.103, 2.077, 14.853], [4.776, 5.962, 10.182], [4.737, 2.256, 7.318], [7.828, 0.286, 11.151], [1.644, 3.34, 8.849], [6.424, 5.077, 6.244], [7.487, 3.337, 13.975], [7.026, 4.812, 14.662], [3.762, 4.396, 12.312], [0.171, 3.612, 15.607], [8.926, 6.031, 8.108], [8.643, 1.626, 9.046], [3.774, 10.405, 6.824], [3.626, 5.702, 11.369], [10.139, 7.654, 12.549], [4.245, 7.67, 8.055], [7.83, 5.786, 5.743], [4.926, 8.55, 10.348], [1.404, 4.589, 6.607], [8.626, 7.745, 16.851], [7.739, 9.516, 12.261], [8.938, 6.659, 6.598], [8.978, 0.225, 6.826], [7.225, 8.089, 11.712], [2.813, 1.052, 8.905], [10.487, 7.188, 10.968], [2.72, 2.476, 9.762], [2.147, 2.328, 11.288], [3.658, 8.503, 11.376], [3.473, 9.739, 12.329], [8.029, 9.513, 7.384], [2.882, 3.944, 18.96], [9.607, 1.517, 24.238], [4.36, 9.35, 23.137], [0.861, 7.911, 24.661], [6.108, 1.515, 24.238], [6.082, 5.059, 16.638], [9.607, 6.766, 24.237], [4.51, 6.682, 20.337], [2.609, 8.234, 22.844], [7.857, 9.353, 23.14], [2.609, 6.763, 24.234], [3.236, 1.421, 17.391], [0.855, 5.47, 24.604], [0.858, 4.1, 23.135], [9.508, 5.496, 20.483], [7.853, 5.473, 24.61], [2.427, 0.451, 20.585], [0.797, 9.63, 21.076], [7.86, 2.665, 24.664], [8.015, 1.565, 20.4], [6.109, 2.986, 22.849], [2.65, 9.712, 19.029], [7.86, 7.914, 24.665], [4.358, 7.911, 24.663], [7.857, 4.103, 23.138], [0.13, 1.42, 13.889], [7.978, 8.084, 18.68], [6.202, 0.339, 20.375], [6.087, 9.201, 19.103], [2.609, 2.983, 22.843], [4.356, 2.662, 24.663], [4.186, 8.372, 19.352], [7.854, 0.224, 24.613], [9.596, 0.264, 22.653], [6.171, 6.993, 17.712], [9.569, 4.086, 19.148], [0.861, 2.662, 24.662], [2.604, 0.259, 22.652], [2.783, 5.298, 20.429], [4.177, 1.469, 20.192], [0.869, 5.77, 17.163], [2.266, 10.165, 17.064], [4.428, 4.265, 21.081], [7.854, 9.574, 21.025], [0.789, 1.444, 19.96], [0.859, 9.35, 23.136], [9.607, 8.238, 22.849], [6.104, 0.262, 22.653], [0.855, 0.22, 24.605], [4.358, 4.1, 23.136], [2.605, 5.509, 22.651], [4.337, 9.54, 21.009], [6.208, 1.605, 18.647], [6.109, 6.763, 24.237], [6.102, 5.512, 22.651], [6.098, 5.422, 20.556], [8.911, 1.96, 17.654], [0.596, 0.596, 16.817], [4.359, 0.22, 24.608], [1.02, 7.989, 13.339], [6.11, 8.236, 22.849], [7.721, 6.661, 20.107], [9.596, 5.513, 22.652], [4.432, 2.664, 18.458], [9.592, 0.189, 20.476], [9.608, 2.987, 22.849], [2.609, 1.514, 24.236], [7.81, 3.006, 18.907], [4.358, 5.469, 24.607], [9.051, 9.803, 18.7], [6.002, 4.29, 18.854], [7.806, 4.273, 20.986], [5.073, 6.79, 15.476], [6.154, 9.328, 16.09], [2.273, 6.923, 19.192], [3.455, 2.026, 13.524], [7.069, 6.056, 12.49], [2.127, 5.641, 10.812], [0.897, 4.776, 20.967], [0.788, 2.949, 17.857], [1.166, 0.037, 12.405], [2.631, 7.525, 15.071], [9.374, 9.146, 12.574], [7.902, 4.543, 17.134], [4.857, 3.577, 16.629], [6.426, 2.899, 10.321], [9.09, 3.576, 13.618], [8.921, 0.128, 16.458], [9.376, 5.748, 15.83], [1.233, 8.271, 17.09], [5.125, 0.609, 14.632], [2.885, 9.688, 15.184]]}, "structure_after_r2SCAN": {"cell_angstrom": [10.5, 10.5, 30.0], "elements": "Si O O O O O O Si O Si O O Si O Si Si O O O O O O O Si O Si Si Si O Si O O Si O Si O O O Si Si O O O O O O Si Si O O O O O O Si Si O O O O O Si Si O O O O Si O Si O Si O Hf Hf O Hf Hf Hf O O Hf Hf O O Hf Hf O Hf O O O O O O O Hf O Hf Hf O O O Hf O O O O O O Hf O O Hf O O O Hf O O O Hf O O O Hf O Hf O O O O O O O Hf Hf O Hf Hf O O O O O O O O La O O Ac La La O O O La O La La O Ac O", "tags": "00010101010100010110011010101001110000010110100111100011001011001011111012222121222122121121212221111221221122111111122222211221112121211221211111111111111111111111", "positions_angstrom": [[4.192, 7.309, 6.457], [10.113, 2.678, 7.133], [5.676, 0.878, 5.335], [3.806, 7.212, 12.209], [7.445, 2.252, 6.841], [3.906, 8.456, 16.596], [2.158, 2.069, 6.612], [5.44, 8.13, 16.058], [2.629, 6.923, 6.23], [2.559, 3.258, 12.594], [1.363, 6.406, 8.558], [10.239, 7.022, 18.452], [7.486, 5.762, 8.792], [6.693, 7.176, 8.679], [5.198, 10.013, 6.154], [8.965, 0.207, 9.927], [8.448, 8.192, 6.591], [7.452, 5.097, 10.251], [2.339, 8.256, 10.301], [10.499, 6.681, 6.19], [5.989, 3.708, 5.468], [4.241, 3.052, 9.909], [1.134, 3.916, 13.013], [3.377, 1.341, 7.408], [6.368, 3.212, 12.526], [1.363, 6.176, 6.93], [-0.189, 3.198, 13.704], [5.959, 2.256, 6.218], [7.401, 10.573, 13.675], [1.162, 3.162, 7.294], [6.44, 9.789, 7.176], [9.098, 6.697, 13.122], [1.329, 6.988, 10.071], [10.459, 0.136, 10.39], [8.837, 1.728, 7.438], [5.156, 6.067, 6.098], [8.263, 9.516, 8.994], [6.666, 4.734, 7.838], [5.213, 7.354, 9.295], [1.104, 7.186, 17.572], [4.788, 8.552, 5.551], [7.301, 2.355, 14.91], [4.735, 6.006, 10.189], [4.737, 2.256, 7.318], [7.845, 0.383, 11.125], [1.644, 3.34, 8.849], [6.424, 5.077, 6.244], [7.447, 3.431, 13.757], [7.084, 4.958, 14.349], [3.653, 4.511, 12.316], [-0.272, 3.845, 15.167], [8.926, 6.031, 8.108], [8.643, 1.626, 9.046], [3.774, 10.405, 6.824], [3.557, 5.803, 11.355], [10.095, 7.725, 12.384], [4.245, 7.67, 8.055], [7.83, 5.786, 5.743], [4.988, 8.589, 10.286], [1.404, 4.589, 6.607], [8.339, 7.99, 16.407], [7.851, 9.785, 12.396], [8.938, 6.659, 6.598], [8.978, 0.225, 6.826], [7.038, 8.445, 12.032], [2.813, 1.052, 8.905], [10.414, 7.293, 10.804], [2.741, 2.487, 9.742], [2.13, 2.373, 11.237], [3.658, 8.627, 11.227], [3.519, 9.974, 11.998], [8.029, 9.513, 7.384], [2.905, 4.111, 18.344], [9.642, 1.654, 23.609], [4.394, 9.487, 22.508], [0.895, 8.048, 24.033], [6.143, 1.652, 23.61], [6.036, 5.219, 16.251], [9.642, 6.903, 23.608], [4.521, 6.869, 19.866], [2.644, 8.37, 22.216], [7.892, 9.49, 22.511], [2.643, 6.9, 23.605], [3.419, 1.477, 16.786], [0.89, 5.607, 23.975], [0.893, 4.236, 22.507], [9.57, 5.647, 19.856], [7.888, 5.61, 23.982], [2.463, 0.529, 19.972], [0.821, 9.766, 20.448], [7.894, 2.802, 24.035], [8.022, 1.718, 19.888], [6.143, 3.122, 22.22], [2.724, 9.832, 18.415], [7.894, 8.051, 24.036], [4.392, 8.048, 24.034], [7.891, 4.24, 22.51], [-0.077, 1.59, 13.642], [7.848, 8.439, 18.279], [6.21, 0.567, 19.807], [6.067, 9.499, 18.491], [2.643, 3.12, 22.214], [4.391, 2.799, 24.034], [4.236, 8.484, 18.738], [7.888, 0.361, 23.984], [9.631, 0.401, 22.024], [5.921, 7.199, 17.384], [9.661, 4.23, 18.56], [0.895, 2.798, 24.033], [2.638, 0.396, 22.023], [2.833, 5.445, 19.845], [4.21, 1.617, 19.631], [1.196, 6.025, 16.394], [2.226, 10.304, 16.451], [4.473, 4.405, 20.46], [7.882, 9.677, 20.355], [0.865, 1.579, 19.34], [0.893, 9.486, 22.507], [9.642, 8.375, 22.22], [6.138, 0.4, 22.024], [0.89, 0.358, 23.977], [4.393, 4.238, 22.507], [2.639, 5.646, 22.022], [4.351, 9.664, 20.399], [6.249, 1.821, 18.097], [6.143, 6.9, 23.609], [6.137, 5.649, 22.022], [6.131, 5.639, 19.95], [8.984, 2.084, 17.262], [0.625, 0.807, 16.2], [4.393, 0.357, 23.979], [1.004, 7.946, 13.13], [6.144, 8.373, 22.22], [7.782, 6.85, 19.536], [9.63, 5.65, 22.023], [4.449, 2.823, 17.944], [9.647, 0.407, 19.824], [9.642, 3.124, 22.22], [2.643, 1.651, 23.607], [7.859, 3.197, 18.373], [4.392, 5.606, 23.978], [9.156, 9.96, 18.127], [5.894, 4.467, 18.291], [7.823, 4.433, 20.334], [5.265, 6.891, 14.97], [6.037, 9.525, 15.632], [2.386, 7.07, 18.593], [3.138, 2.16, 13.562], [6.873, 6.339, 12.439], [2.059, 5.741, 10.82], [0.947, 4.921, 20.361], [0.83, 3.075, 17.242], [1.282, 0.123, 12.516], [2.584, 7.458, 14.751], [9.44, 9.247, 12.506], [7.853, 4.809, 16.808], [4.929, 3.632, 16.028], [6.451, 2.828, 10.36], [8.886, 3.611, 12.968], [8.829, 0.419, 15.756], [9.346, 6.09, 15.593], [1.172, 8.493, 16.6], [5.112, 1.12, 14.62], [2.678, 9.776, 14.591]]}, "run_times": ["melt and quench of 2 cells with the learned potential PET-MAD, 64 runs (164 atoms): 1,995 to 6,386 s each on 4 vCPUs (AMD EPYC, Intel Xeon).", "r²SCAN relaxation, 128 runs (164 atoms): 280 to 3,078 s each on 16 vCPUs (AMD EPYC, Intel Xeon).", "HSE06 single point, 4 runs (164 atoms): 790 to 1,304 s each on 16 vCPUs (AMD EPYC, Intel Xeon)."]}